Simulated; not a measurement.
{"formula": "Ba2Au4InSn3", "space_group": "P-4m2", "property": "plasma frequency and Fermi velocity", "method": {"name": "r²SCAN", "program": "The DFT code and BoltzTraP2 26.3.1", "known_error": "In our tests on 28 metals, its plasma frequencies missed the measured ones by 13% in the median and were mostly too high, most of all in the magnets Fe and FeSn, at 1.7 and 2.6 times the measured."}, "notes": ["BoltzTraP2 interpolated the bands from 216 irreducible k-points. The sums over the Fermi surface are at 300 K, without spin–orbit coupling. The plasma frequency is Drude's, unscreened. All electrons are taken to have one mean free path λ, which isn't calculated. Correlations that make electrons heavier are left out."], "structure": {"cell": {"a": 4.828, "c": 11.271}, "sites": [["Ba", "2g", 0, 0.5, 0.2419], ["Au", "1a", 0, 0, 0], ["Au", "1b", 0.5, 0.5, 0], ["Au", "2g", 0, 0.5, 0.631], ["In", "1c", 0.5, 0.5, 0.5], ["Sn", "1d", 0, 0, 0.5], ["Sn", "2g", 0, 0.5, 0.8753]], "relaxed_in": "r²SCAN", "starting_structure": "a calculated one from the Alexandria database"}, "values": {"plasma_frequency_eV": 4.78, "rms_fermi_velocity_1e5_m_per_s": 7.26, "resistivity_times_mean_free_path_1e-16_ohm_m2": 16.1, "lowest_plasma_frequency_eV": 3.8, "highest_plasma_frequency_eV": 5.2, "resistivity_times_mean_free_path_along_best_axis_1e-16_ohm_m2": 13.7, "resistivity_times_mean_free_path_along_worst_axis_1e-16_ohm_m2": 25.1}, "ground_state": {"method": "r²SCAN", "program": "dft", "energy_above_hull_meV_per_atom": 0, "magnetic_order": "none"}, "notes_on_the_results": {"notes": ["The plasma frequency is 5.20 eV in the ab plane and 3.80 along c, with a root mean square of 4.78. On their own k-mesh, these sums have 0.44 states per eV and atom at the Fermi level.", "The resistivity times λ is 13.7 × 10⁻¹⁶ Ω m² in the ab plane and 25.1 along c, with a harmonic mean of 16.1."]}, "run_times": {"this_property": ["r²SCAN single point with band energies (10 atoms, 192 k-points, bands at 40 k-points): 30 s on 4 vCPUs (AMD EPYC).", "r²SCAN single point with band energies, 4 runs (10 atoms, 192 k-points): from 17 s (bands at 90 k-points) to 52 s (bands at 320 k-points) on 16 vCPUs (AMD EPYC), summing to 2.4 min.", "BoltzTraP2, band interpolation and Boltzmann transport, 3 runs (10 atoms, 6 bands): from 6 s (40 irreducible k-points) to 7 s (90 irreducible k-points) on 4 vCPUs (Intel Xeon), summing to 19 s.", "Together these used 42 vCPU-minutes."]}}